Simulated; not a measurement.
{"formula": "Y2PtZn2", "space_group": "C2/m", "property": "Bader charges", "method": {"name": "r²SCAN, with Bader's analysis of the density", "program": "our DFT code", "known_error": "In our tests on over 100 crystals, our DFT code's and VASP's mean charges of an element differed by 0.01 e in the median, and by about 0.3 e at most, in perchlorates, where our DFT code's match a calculation with all the electrons."}, "notes": ["Sites are numbered by element in the order of the structure's list, and are given only where an element's atoms differ by 0.05 e or more.", "A Bader charge is not an oxidation state: in a salt it's usually smaller, and in an alloy it also counts how the atoms share the space.", "Our own script averages the atoms' charges, and gives any maximum of the density on a bond between two like atoms of a non-metal or metalloid to those atoms.", "Electrons between the atoms, as in an electride, count as an atom's unless the density has a maximum there.", "The values leave out spin–orbit coupling."], "values": {"mean_charges_e": {"Y": 1.64, "Pt": -1.88, "Zn": -0.7}, "charges_of_unlike_sites_e": {"Y1": 1.67, "Y2": 1.61, "Zn1": -0.23, "Zn2": -1.17}, "mean_basin_volumes_Å3": {"Y": 16.9, "Pt": 28.2, "Zn": 22.2}}, "structure": {"cell": {"a": 10.457, "b": 4.023, "c": 10.948, "beta": 112.63}, "sites": [["Y", "4i", 0.0063, 0, 0.3338], ["Y", "4i", 0.1924, 0, 0.1192], ["Pt", "4i", 0.2915, 0, 0.6797], ["Zn", "4i", 0.3459, 0, 0.4509], ["Zn", "4i", 0.4732, 0, 0.1064]], "relaxed_in": "r²SCAN", "starting_structure": "a calculated one from the Alexandria database"}, "ground_state": {"method": "r²SCAN", "program": "our DFT code", "energy_above_hull_meV_per_atom": 67, "magnetic_order": "none"}, "run_times": {"this_property": ["Our DFT code, r²SCAN single point with Bader charges (10 atoms, 480 k-points): 26 s on 16 vCPUs (Intel Xeon)."]}}